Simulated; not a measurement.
{"formula": "Sc2TiO5", "space_group": "Cmc2_1", "property": "spin–orbit splittings at the band edges", "method": {"name": "r²SCAN with spin–orbit coupling", "program": "dft", "known_error": "In our tests on 11 semiconductors with no atom heavier than tellurium, r²SCAN's split-off energies were typically 5% under the measured ones (in Carrier and Wei, arXiv:cond-mat/0403409), while its gaps are usually too narrow, and its spin splittings have had only one test against measurement (Sakano et al., arXiv:1205.3005)."}, "notes": ["The bands, and so the gap, were made self-consistent with spin–orbit coupling, with no atom moved.", "Coordinates of k are in the reciprocal axes of the conventional cell.", "The remaining notes are on the crystal's structure and ground state.", "In a wide-gap oxide of Ti, V, Nb, Ta, Mo or W, the gap in r²SCAN is typically 0 to 15% below the measured edge of absorption, by our tests."], "structure": {"cell": {"a": 3.844, "b": 10.14, "c": 10.242}, "sites": [["Sc", "4a", 0, 0.1372, 0], ["Sc", "4a", 0, 0.1943, 0.3129], ["Ti", "4a", 0, 0.1331, 0.6226], ["O", "4a", 0, 0.0371, 0.1824], ["O", "4a", 0, 0.0539, 0.455], ["O", "4a", 0, 0.2289, 0.8049], ["O", "4a", 0, 0.3008, 0.4957], ["O", "4a", 0, 0.3148, 0.1332]], "relaxed_in": "r²SCAN", "starting_structure": "a calculated one from the Materials Project"}, "values": {"r²SCAN_gap_without_the_coupling_eV": 3.72, "r²SCAN_gap_with_the_coupling_eV": 3.72, "valence_top_at": "Γ", "conduction_bottom_at": "near k = (0, 0.66, 0)", "valence_spin_splitting_meV": 0, "valence_spin_splitting_coefficient_α_eV_Å": "under 0.05", "conduction_spin_splitting_meV": 1}, "ground_state": {"method": "r²SCAN", "program": "dft", "energy_above_hull_meV_per_atom": 0, "magnetic_order": "none"}, "notes_on_the_results": {"notes": ["Without the coupling, neither edge is a threefold level that lies clear of the other bands, so no split-off energy is given.", "Spins at the valence edge: the band's two branches lie within 1 meV of each other. Near Γ they have no splitting that is linear in k, or one with a coefficient under 0.05 eV Å.", "Spins at the conduction edge: the band's two branches lie within 1 meV of each other. The edge is a valley away from the k-points at which time reversal makes them meet, so it has no Rashba coefficient."]}, "run_times": {"this_property": ["r²SCAN+SOC single point with band energies (16 atoms, 48 k-points, with a search for the band edges): 98 s on 16 vCPUs (AMD EPYC)."]}}